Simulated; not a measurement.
{"material": "amorphous B₆₅Al₃₅ oxide", "family": "silicate glasses and oxynitrides", "design": {"base": "B", "second": "Al", "second_percent": 35, "third": null, "third_percent": 0, "fourth": null, "fourth_percent": 0, "nitrogen": 0}, "nominal_atomic_percent": {"Al": 14.0, "B": 26.0, "O": 60.0}, "method": "One cell of this glass, which learned potentials quenched from the melt and DFT then relaxed. One cell's values scatter about the glass's. Springs kept the hot anions from pairing. So fast a quench leaves more disorder than a real glass has, and the composition may really crystallise or unmix. VASP then calculated the cells in r²SCAN+rVV10 at one k-point, without spin. A cell counts as relaxed if no force is over 0.15 eV/Å. A learned potential proposes how the ions follow a strain or a field, and directions in which it slides are pinned. That can leave one cell's modulus a fifth too high. The moduli are Voigt's averages, an upper bound. Neighbours are counted within 1.32 times the cation's usual distance to its three nearest anions, and their means are over the cations. The mean bond length averages each kind of bond's median. The formation energy is from the elements' crystals and molecules, whose runs had their own cutoff and k-meshes, with no correction. The electrons' responses are plain r²SCAN's. The spectrum is of independent electrons on a finer mesh, with the empty bands raised by HSE06's shift. Tauc's line is fitted where α is 30,000 to 200,000 per cm, and no gap is given where it ends well below the cells' lowest transitions. The index is at 633 nm, from ε∞ in a finite field, with that spectrum's dispersion.", "check_against_measurements": {"summary": "Against measurements on dense films and bulk glasses of oxides and oxynitrides, this method's mean error, and its root-mean-square error in a change, were: density 1% low and 5% (45 cases); Young's modulus 18% low and 21% (29 cases); index 1% high and 3% (34 cases); dielectric constant κ 3% low and 37% (76 cases); Tauc gap 13% low and 23% (31 cases, and 1 with no value). Over amorphous materials of all sorts, they were 1% high and 2% for 50 bond lengths, and 1% high and 13% for 53 coordination numbers. No formation energy or thermal conductivity was compared.", "properties": {"density": {"bar": "met", "least_change_taken_as_resolved": "12%"}, "Young's modulus": {"bar": "missed, with an error in a change of 21% (23% among films), against a bar of 11% and 64% for predicting no change", "least_change_taken_as_resolved": "26%"}, "refractive index": {"bar": "missed, with an error in a change of 4.1% among films, against a bar of 3.5% and 19% for predicting no change", "least_change_taken_as_resolved": "7%"}, "dielectric constant κ": {"bar": "missed, with an error in a change of 37% (45% among films), against a bar of 15% and 90% for predicting no change", "least_change_taken_as_resolved": "57%"}, "Tauc gap": {"bar": "missed, with an error in a change of 23%, against a bar of 9% and 39% for predicting no change", "least_change_taken_as_resolved": "26%"}, "mean bond length": {"bar": "missed, with an error in a change of 2.7% among films, against a bar of 2% and 22% for predicting no change", "least_change_taken_as_resolved": "4%"}, "mean coordination number": {"bar": "missed, with an error in a change of 13% (15% among films), against a bar of 10% and 69% for predicting no change", "least_change_taken_as_resolved": "17%"}}}, "atoms_in_the_cell": {"Al": 14, "B": 26, "O": 60}, "density_g_per_cm3": 2.163, "youngs_modulus_gpa": 48.718, "mean_coordination": 3.525, "mean_bond_length_angstrom": 1.56, "formation_energy_ev_per_atom": -2.712, "static_dielectric_constant": 4.483, "refractive_index": 1.513, "tauc_gap_ev": 6.644, "bulk_modulus_gpa": 26.665, "shear_modulus_gpa": 20.376, "electronic_dielectric_constant": 2.263, "hse06_gap_between_levels_at_gamma_ev": 6.045, "failures": [], "structure_from_the_learned_potential": {"cubic_cell_side_angstrom": 10.759, "positions_angstrom": {"Al": [[9.003, 8.152, 2.254], [9.727, 4.583, 8.467], [8.75, 5.823, 0.532], [5.351, 5.311, 0.931], [4.78, 5.751, 8.47], [10.18, 3.027, 5.895], [7.725, 2.619, 6.977], [0.746, 10.161, 2.36], [8.661, 0.447, 1.235], [2.596, 4.09, 2.112], [10.08, 1.434, 8.842], [6.884, 2.905, 2.573], [5.202, 1.893, 5.51], [2.761, 4.588, 10.367]], "B": [[4.143, 5.908, 3.591], [8.287, 5.483, 3.311], [2.438, 0.288, 0.025], [2.438, 2.551, 4.485], [1.411, 1.791, 6.717], [10.686, 8.08, 0.542], [2.945, 7.422, 8.654], [5.4, 7.644, 2.488], [4.856, 0.167, 0.37], [7.792, 1.347, 4.578], [0.056, 1.155, 0.857], [7.299, 5.489, 9.471], [9.899, 9.552, 8.231], [10.341, 5.59, 4.796], [4.668, 2.654, 0.79], [7.764, 10.746, 8.063], [0.689, 9.619, 4.973], [3.319, 5.765, 6.005], [2.976, 0.717, 8.414], [9.117, 9.93, 4.491], [10.274, 3.412, 0.209], [1.294, 7.319, 5.616], [5.229, 0.125, 7.518], [1.524, 5.152, 8.52], [0.883, 8.358, 9.051], [6.583, 9.478, 1.529]], "O": [[6.572, 1.926, 4.141], [4.218, 0.199, 8.476], [9.008, 5.704, 4.428], [0.203, 2.138, 7.301], [1.424, 9.979, 3.888], [4.453, 5.063, 10.15], [10.442, 8.302, 8.403], [0.337, 2.508, 0.836], [2.321, 6.686, 6.258], [5.124, 1.497, 0.256], [0.914, 8.307, 10.437], [0.069, 4.388, 5.1], [3.578, 10.451, 0.474], [9.485, 7.463, 0.41], [4.264, 7.431, 8.566], [1.168, 8.668, 5.809], [10.23, 10.281, 5.22], [8.403, 6.452, 2.283], [9.752, 4.457, 0.84], [1.955, 3.938, 8.957], [10.685, 10.619, 8.359], [1.825, 5.097, 0.961], [8.683, 5.635, 9.379], [6.498, 5.484, 8.438], [4.025, 5.2, 6.988], [10.211, 0.575, 2.129], [2.107, 8.487, 8.473], [7.997, 9.528, 1.458], [5.518, 7.007, 1.326], [9.984, 3.16, 9.586], [4.076, 5.136, 2.444], [8.052, 0.06, 4.306], [0.365, 5.387, 7.903], [7.723, 1.748, 1.679], [6.005, 8.889, 2.604], [5.608, 3.467, 1.417], [1.998, 3.073, 3.336], [8.98, 3.805, 7.115], [5.947, 10.119, 0.525], [2.315, 6.192, 9.073], [2.483, 1.194, 7.243], [9.805, 0.754, 10.613], [3.526, 5.412, 4.68], [7.481, 4.44, 3.075], [4.792, 7.118, 3.608], [7.021, 5.383, 0.085], [6.44, 10.624, 8.105], [3.729, 2.369, 4.786], [0.352, 6.723, 4.819], [9.054, 8.753, 3.864], [5.082, 0.298, 6.205], [6.086, 2.756, 6.714], [1.363, 0.285, 0.91], [2.224, 0.836, 9.57], [8.528, 9.63, 8.061], [8.345, 1.294, 8.101], [1.37, 2.17, 5.389], [0.009, 8.637, 1.822], [3.369, 3.059, 0.754], [8.631, 2.119, 5.385]]}}, "structure_relaxed_by_dft": {"cubic_cell_side_angstrom": 10.751, "positions_angstrom": {"Al": [[9.002, 8.152, 2.251], [9.736, 4.581, 8.457], [8.744, 5.82, 0.542], [5.354, 5.301, 0.926], [4.797, 5.729, 8.457], [10.179, 3.017, 5.884], [7.715, 2.626, 6.973], [0.749, 10.164, 2.378], [8.661, 0.459, 1.238], [2.574, 4.079, 2.085], [10.072, 1.435, 8.847], [6.868, 2.911, 2.57], [5.186, 1.885, 5.496], [2.759, 4.589, 10.337]], "B": [[4.136, 5.896, 3.577], [8.257, 5.488, 3.31], [2.433, 0.286, 0.028], [2.417, 2.544, 4.47], [1.398, 1.776, 6.713], [10.692, 8.085, 0.537], [2.973, 7.42, 8.651], [5.405, 7.635, 2.484], [4.853, 0.163, 0.343], [7.782, 1.344, 4.579], [0.072, 1.164, 0.868], [7.308, 5.471, 9.466], [9.896, 9.54, 8.216], [10.318, 5.595, 4.816], [4.661, 2.649, 0.766], [7.757, 10.743, 8.058], [0.697, 9.624, 5.004], [3.323, 5.75, 6.001], [2.961, 0.702, 8.407], [9.109, 9.917, 4.518], [10.28, 3.421, 0.225], [1.286, 7.318, 5.648], [5.216, 0.113, 7.508], [1.532, 5.158, 8.496], [0.898, 8.358, 9.026], [6.584, 9.477, 1.519]], "O": [[6.558, 1.923, 4.132], [4.202, 0.178, 8.475], [8.988, 5.687, 4.425], [0.196, 2.132, 7.307], [1.416, 10.004, 3.912], [4.458, 5.046, 10.135], [10.451, 8.292, 8.369], [0.358, 2.516, 0.848], [2.314, 6.656, 6.263], [5.115, 1.497, 0.218], [0.92, 8.323, 10.415], [0.067, 4.392, 5.109], [3.575, 10.438, 0.468], [9.496, 7.451, 0.417], [4.293, 7.415, 8.555], [1.197, 8.671, 5.828], [10.215, 10.265, 5.267], [8.388, 6.459, 2.282], [9.734, 4.45, 0.864], [1.96, 3.935, 8.923], [10.679, 10.611, 8.368], [1.802, 5.082, 0.93], [8.695, 5.624, 9.382], [6.509, 5.437, 8.427], [4.035, 5.183, 6.983], [10.202, 0.586, 2.141], [2.13, 8.479, 8.462], [8.004, 9.53, 1.451], [5.516, 6.995, 1.318], [10.0, 3.169, 9.586], [4.054, 5.128, 2.423], [8.033, 0.049, 4.34], [0.367, 5.41, 7.895], [7.72, 1.753, 1.692], [6.008, 8.882, 2.593], [5.598, 3.459, 1.408], [1.984, 3.061, 3.313], [8.98, 3.801, 7.116], [5.948, 10.113, 0.513], [2.336, 6.186, 9.07], [2.471, 1.174, 7.228], [9.801, 0.768, 10.611], [3.524, 5.405, 4.672], [7.426, 4.46, 3.072], [4.798, 7.101, 3.603], [7.021, 5.379, 0.09], [6.433, 10.624, 8.094], [3.706, 2.365, 4.79], [0.311, 6.746, 4.87], [9.07, 8.759, 3.854], [5.067, 0.294, 6.194], [6.075, 2.741, 6.704], [1.366, 0.294, 0.926], [2.205, 0.834, 9.564], [8.522, 9.623, 8.046], [8.344, 1.303, 8.096], [1.342, 2.167, 5.382], [0.018, 8.651, 1.816], [3.357, 3.055, 0.737], [8.623, 2.126, 5.375]]}}, "run_times": ["melt and quench on the learned potential PET-MAD-S 1.6 (with VASP's single points, to correct its pressure), 6 runs (100 atoms): 6,626 to 6,949 s each on 4 vCPUs (AMD EPYC).", "r²SCAN+rVV10 relaxation in VASP, 6 runs (100 atoms): 188 to 558 s each on 16 vCPUs (AMD EPYC, Intel Xeon).", "r²SCAN response to a field in VASP, 4 runs (100 atoms): 695 to 1,172 s each on 16 vCPUs (AMD EPYC, Intel Xeon).", "r²SCAN response to a field in VASP (again, by damped steps, as the Born charges had missed their sum rule) (100 atoms): 1,668 s on 16 vCPUs (AMD EPYC).", "r²SCAN+rVV10 force constants in VASP, 4 runs (100 atoms): 382 to 650 s each on 16 vCPUs (AMD EPYC, Intel Xeon).", "r²SCAN+rVV10 elastic constants in VASP, 6 runs (100 atoms): 567 to 838 s each on 16 vCPUs (AMD EPYC, Intel Xeon).", "HSE06 levels in VASP, 4 runs (100 atoms): 76 to 130 s each on 16 vCPUs (AMD EPYC, Intel Xeon).", "r²SCAN optical spectrum in VASP, 4 runs (100 atoms): 345 to 564 s each on 16 vCPUs (AMD EPYC, Intel Xeon)."]}